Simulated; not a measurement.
{"property": "adsorption energy", "adsorbate": "triazole", "adsorbate_name": "1,2,4-triazole", "adsorbate_formula": "C2H3N3", "surface": "bare Cu(111)", "series": ["Adsorption of aromatic rings on bare Cu(111), changing the ring", "Adsorption of triazole on the close-packed faces of bare metals, changing the metal", "Adsorption of triazole on the metals, nitrides and oxides that meet in selective deposition, changing the surface"], "definition": "The energy of the slab with one adsorbate, less those of the relaxed clean slab and the free adsorbate, so that a negative one means binding. It has no zero-point, thermal or spin–orbit term.", "method": "Plane-wave PAW DFT, with a dipole correction and Gaussian smearing of 0.2 eV, extrapolated to none. r²SCAN+rVV10 relaxed the slabs at a cutoff of 570 eV with a shifted 2×2 mesh, and their energies are single points with a shifted 4×4 mesh. rev-vdW-DF2 and vdW-DF2 each relaxed the lowest structure and its references again, with no search of its own (so a looser form may be lower in it) and with the slab scaled to its own lattice, at 510 eV (570 for vdW-DF2). The free adsorbate is in a box, at Γ with 0.01 eV of smearing. The DFT code's cutoffs are the middle of a smooth edge, and its single points have its search for lower electronic states. The slab's runs have no spin.", "slab": "The slab was cut from the bulk crystal, with 4 atomic layers. The lowest 2 are held at the bulk's places. Its cell has 64 Cu, and one adsorbate on one side, which is 1.14 per nm².", "search": "The learned potential PET-MAD with D3 and another learned potential proposed poses from 240 starts and 48 further moves. DFT took a few steps in 10 trials, and went on to relax 4. The search was for the whole molecule, and didn't look for its reactions, whose products may lie much lower. Starts were put in contact, so a barrier may lie between the gas and a structure here.", "known_errors": "Against 16 measured energies of NH₃ and small organic molecules on Cu, Ag, Au and Pt, r²SCAN+rVV10 failed our check. It missed them by 0.22 eV on average (31% of their mean), always binding too strongly, and changes between like cases by 0.22 eV (42%). The other methods' errors in the energies were 11% in rev-vdW-DF2, 34% in vdW-DF2 and 55% in RPBE (4 cases). Against the RPA on its own structures, on Cu, Ru, Mo and TiN, r²SCAN+rVV10 bound molecules more strongly by 0.42 eV on average (44%, in 38 cases), and atoms and radicals by 0.45 eV (12%, in 17). rev-vdW-DF2 did so by 21% and 13%. In 70 random cases, two searches that were at least as thorough as this one differed by over 0.05 eV in five (by up to 1.2 eV, or about 50%), and in a sixth only one of them found a minimum with the molecule whole. So a lower structure is missed in a few per cent or more. In 25 cases, 1.3 to 2 times the area moved the energy by 0.02 eV on average (1%), and 0.19 at most. On ten metallic faces two more held layers moved CO's and O's energies by 0.06 eV on average (2%), and by 0.13 at most.", "adsorption_energy_eV": {"r²SCAN+rVV10": -0.95, "rev-vdW-DF2": -0.78, "vdW-DF2": -0.55}, "agreement": "The 3 functionals agree on the sign. They span 0.40 eV, or 42% of r²SCAN+rVV10's value.", "log10_of_the_desorption_rate_per_s": {"about": "Only an estimate, which takes the binding energy for the barrier. Its prefactor of 1e16 per second is assumed, and could be off by two or three powers of ten. Each 0.1 eV of error in the energy is about another, and r²SCAN+rVV10 mostly binds too strongly, so the true rate is probably higher, and may lie outside the range. A reaction may come first.", "150 °C": {"r²SCAN+rVV10": 5, "range_over_the_functionals": [5, 9]}, "300 °C": {"r²SCAN+rVV10": 8, "range_over_the_functionals": [8, 11]}}, "in_r²SCAN+rVV10": {"geometry": {"about": "A bond here is a distance within 0.4 Å of the sum of two covalent radii, or 0.3 Å with H.", "binding": "1 of its N is bonded to 1 Cu of the surface.", "bonds_to_the_surface": {"adsorbate N (which had bonds to 1 C and 1 N) to surface Cu": {"ang": [2.01], "bond_index_ICOBI": [0.19]}}, "height_of_its_lowest_N_over_the_outermost_Cu_ang": 2.16, "its_most_changed_bonds_free_and_adsorbed_ang": {"C–N": [[1.359, 1.346], [1.322, 1.33], [1.345, 1.338], [1.318, 1.323]], "N–H": [[1.006, 1.019]], "C–H": [[1.078, 1.079], [1.078, 1.078]]}, "angles_free_and_adsorbed_deg": {"at its bonded N": [[101.7], [103.2]]}, "largest_move_in_the_slab_but_for_H_ang": {"Cu": 0.16}, "shortest_distance_to_its_periodic_images_ang": 6.83}, "parts_of_the_energy_eV": {"straining_the_slab": 0.08, "straining_the_adsorbate": 0.03, "joining_the_two_in_those_shapes": -1.06}, "rVV10's_term_within_the_whole_eV": -0.3, "bader_charges_e": {"net_on_the_adsorbate's_atoms": 0.05, "at_its_closest_bonds_before_and_after": {"adsorbate N (which had bonds to 1 C and 1 N)": [-0.7, -0.78], "surface Cu": [-0.03, 0.19]}}, "dipole_of_the_free_adsorbate_debye": 2.85, "work_function_clean_and_covered_eV": [4.93, 4.27], "d_band_centre_of_the_clean_site_from_the_fermi_level_eV": {"Cu": -2.6}, "structure": {"about": "In Å, from the slab's nearest atom, with z along the outward normal.", "cell_ang": [[10.07, 0.0, 0.0], [-5.035, 8.721, 0.0], [0.0, 0.0, 27.0]], "adsorbate": ["C -0.02 -0.89 2.96", "N -0.06 -0.40 4.21", "C -0.10 0.91 4.03", "N -0.07 1.20 2.72", "N -0.02 0.05 2.01", "H 0.02 -1.94 2.71", "H -0.14 1.67 4.79", "H -0.09 2.08 2.21"], "nearest_atoms_of_the_slab": ["Cu 0.00 0.00 0.00", "Cu -1.27 2.22 -0.19", "Cu 1.27 2.21 -0.19", "Cu 1.27 -2.20 -0.18", "Cu -1.28 -2.20 -0.18", "Cu 0.00 4.37 -0.14", "Cu -2.54 0.00 -0.17", "Cu 2.54 0.00 -0.17", "Cu 0.00 -4.36 -0.15", "Cu -2.52 4.36 -0.15"]}}, "as_the_other_functionals_relaxed_it": {"rev-vdW-DF2": {"lattice_longer_by_percent": 1.3, "bond_from_its_N_to_Cu_ang": 2.04}, "vdW-DF2": {"lattice_longer_by_percent": 5.4, "bond_from_its_N_to_Cu_ang": 2.15}}, "orbital_levels_from_the_vacuum_eV": {"about": "An empty level within 1.2 eV of the vacuum is left out.", "r²SCAN+rVV10": {"free_adsorbate": {"highest_filled": -6.96}}}, "runs_below": "They are those on the slab with its adsorbate, and any that ran out of memory. The references' had like inputs, and are left out with their warnings. The first steps were stopped after six on purpose, which the DFT code can call a failure.", "run_times": ["relaxations with a learned potential, and not DFT (72 atoms): 27 s on one shared H100.", "search for poses with the learned potential PET-MAD-S 1.6.0 and D3 (72 atoms): 1,181 s on 16 vCPUs (AMD EPYC).", "r²SCAN+rVV10 first steps from several poses in the DFT code, 3 runs (72 atoms): 348 to 692 s each on 8 vCPUs (AMD EPYC).", "r²SCAN+rVV10 relaxation, 4 runs (72 atoms): 82 to 532 s each on 8 vCPUs (AMD EPYC).", "r²SCAN+rVV10 single point, 3 runs (72 atoms): 243 to 503 s each on 16 vCPUs (AMD EPYC).", "rev-vdW-DF2 relaxation (72 atoms): 429 s on 8 vCPUs (AMD EPYC).", "rev-vdW-DF2 single point (72 atoms): 84 s on 16 vCPUs (AMD EPYC).", "vdW-DF2 relaxation (72 atoms): 613 s on 8 vCPUs (AMD EPYC).", "vdW-DF2 single point (72 atoms): 94 s on 16 vCPUs (AMD EPYC)."]}